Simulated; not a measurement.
{"formula": "Th3AgC", "space_group": "Cmcm", "property": "plasma frequency and Fermi velocity", "method": {"name": "r²SCAN", "program": "The DFT code and BoltzTraP2 26.3.1", "known_error": "In our tests on 28 metals, its plasma frequencies missed the measured ones by 13% in the median and were mostly too high, most of all in the magnets Fe and FeSn, at 1.7 and 2.6 times the measured."}, "notes": ["BoltzTraP2 interpolated the bands from 1045 irreducible k-points. The sums over the Fermi surface are at 300 K, without spin–orbit coupling. The plasma frequency is Drude's, unscreened. All electrons are taken to have one mean free path λ, which isn't calculated. Correlations that make electrons heavier are left out."], "structure": {"cell": {"a": 3.775, "b": 12.916, "c": 10.261}, "sites": [["Th", "4c", 0, 0.052, 0.25], ["Th", "8f", 0, 0.3722, 0.0491], ["Ag", "4c", 0, 0.7519, 0.25], ["C", "4a", 0, 0, 0]], "relaxed_in": "r²SCAN", "starting_structure": "a calculated one from the Open Quantum Materials Database"}, "values": {"plasma_frequency_eV": 3.34, "rms_fermi_velocity_1e5_m_per_s": 3.75, "resistivity_times_mean_free_path_1e-16_ohm_m2": 17.5, "lowest_plasma_frequency_eV": 2.94, "highest_plasma_frequency_eV": 3.9, "resistivity_times_mean_free_path_along_best_axis_1e-16_ohm_m2": 12.3, "resistivity_times_mean_free_path_along_worst_axis_1e-16_ohm_m2": 22.6}, "ground_state": {"method": "r²SCAN", "program": "dft", "energy_above_hull_meV_per_atom": 0, "magnetic_order": "none"}, "notes_on_the_results": {"notes": ["The plasma frequency is 3.90 eV along b, 3.11 along c and 2.94 along a, with a root mean square of 3.34. On their own k-mesh, these sums have 0.76 states per eV and atom at the Fermi level.", "The resistivity times λ is 12.3 × 10⁻¹⁶ Ω m² along b, 21.6 along c and 22.6 along a, with a harmonic mean of 17.5."]}, "run_times": {"this_property": ["r²SCAN single point with band energies, 7 runs (10 atoms, 180 k-points): from 14 s (bands at 66 k-points) to 56 s (bands at 1,045 k-points) on 16 vCPUs (Intel Xeon), summing to 3.4 min.", "BoltzTraP2, band interpolation and Boltzmann transport, 4 runs (10 atoms, 8 bands): from 2 s (66 irreducible k-points) to 6 s (1,045 irreducible k-points) on 4 vCPUs (AMD EPYC), summing to 14 s.", "Together these used 56 vCPU-minutes."]}}